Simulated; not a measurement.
{"film": "amorphous In–Ga–Zn oxide (In:Ga:Zn = 1:3:2)", "defect": "an oxygen vacancy", "method": "Plane-wave PAW DFT in VASP 6.6.1, with the potentials In_d, Ga_d_GW, Zn, O and H, at 450 eV, in a periodic amorphous cell of about 72 metal atoms, made self-consistent at the one k-point (¼, ¼, ¼). Each run begins with a rough one in PBEsol, which in a charged cell gives a BRMIX warning, as it starts from neutral atoms. Every run is a single point at a structure that r²SCAN relaxed in our DFT code, in a cell that a learned potential had quenched. A defect's structure is a minimum from a search about one site. It needn't be the lowest there, nor its charge the stable one. The cell has one defect for about 100 O, and a uniform background cancels any charge. Its O are matched to the perfect film's by the least movement, which also names any vacant site, and a distance from the defect is from the nearest of that site and its H. r²SCAN and LAK are meta-GGAs, and HSE06 is a screened hybrid. A quadrupole coupling, as NMR sees it, is C_Q = eQV_zz/h, where V_zz is the largest principal value in size of the electric field gradient at the nucleus, with the atoms at rest and no spin. η is that tensor's asymmetry, from 0 to 1, and near 1 the sign of C_Q means little. Q is 2.85783 for ²H, −25.58 for ¹⁷O, 772 for ¹¹⁵In, 107 for ⁷¹Ga and 122 for ⁶⁷Zn, in mb (Pyykkö, Mol. Phys. 116, 1328, 2018), the last good to 8%. The cores are frozen, so their polarisation is left out. The atoms described are any H, any hydroxyl's O, the nearest metal to any H on metal and, where electrons are trapped, the nearby metal or pair of metals whose spheres gain most s electrons in r²SCAN. Beside an H, those must also match the metals that hold the electrons in our DFT code. If that leaves no O or no metal, the most changed one is added, which is that within 4 Å whose 1s level the defect moves most, up or down. In, Ga and Zn count as bonded to O within 2.65, 2.35 and 2.5 Å, and to H within 2.45, 2.2 and 2.25, and H to O within 1.3.", "film's_making": "The film is modelled by 8 cubic, periodic and stoichiometric cells of 168 atoms, with no surface and no hydrogen of their own. A learned potential cooled each from a melt, at 10 K/ps from 1,900 to 700 K, at no pressure. r²SCAN relaxed the cells to zero pressure, though a cube keeps a shear stress of about 1 GPa, and aged them: it put a vacancy (neutral, and +2) or a proton at each O, or a hydride beside each metal atom, relaxed, undid that and relaxed again, and kept any form that was over 0.04 eV lower with no O–O or metal–metal bond. A wider search can still find lower ones. A sputtered or ALD film isn't made so, and its structure may differ.", "known_errors": "Against PySCF's r²SCAN with all electrons in 11 small molecules, the gradients at In, Ga and Zn were on average 10 to 12% too small with the usual potentials, and 2 to 4% with semicore ones, which free the next s and p shells. With either they were about 4% too small at O, and 3% too large at H. In four cells of amorphous InGaZnO₄, semicore potentials raised In's by 10%, Ga's by 9% and Zn's by 4%. No value here is corrected for that. In five defects' cells with the usual potentials, a cutoff of 600 eV or four k-points moved an element's in r²SCAN by under 1% on average. No larger cell was tried, and no second code has repeated a film.", "lab_check": "Against seven measured couplings of Zn, Ga and O in crystalline oxides and hydroxides, r²SCAN's median miss was 20%, which misses our bar of 15%, LAK's 20% and HSE06's 18%. r²SCAN's were 20 to 26% too small at three Ga, 43% at the one Zn, and up to 17% too large at three O. With semicore potentials, which we tried afterwards, its median miss was 18%. We found none at In or H, or in a film.", "series": "Quadrupole couplings: oxygen vacancies in amorphous In–Ga–Zn oxide (In:Ga:Zn = 1:3:2)", "cell": {"name": "cell 1, site 145", "atoms_with_no_defect": "In12 Ga36 Zn24 O96", "side_Å": 12.82, "film's_density_g/cm³": 5.48}, "charge": "+2", "metals_about_the_vacant_site_in_the_perfect_film": "Ga3", "atoms_within_4_Å_of_the_defect_or_described_below,_by_their_numbers_in_this_cell,_xyz_in_Å": "the vacant site: 0.00 0.00 0.00; O 134: 1.75 -0.62 -0.04; Ga 19: 1.20 1.27 -0.75; O 90: -0.98 0.22 1.63; Ga 43: 0.74 -0.70 1.62; O 80: -0.10 1.08 -2.01; Ga 40: -2.40 -0.17 0.42; O 105: 0.90 2.45 0.66; Zn 52: 1.05 -2.11 -1.40; O 102: -2.28 -1.01 -1.26; Zn 58: 0.10 1.98 2.32; O 155: -2.68 1.49 -0.43; O 129: -0.59 -3.02 -0.70; O 78: 0.60 -2.50 1.88; O 86: 1.18 0.44 2.93; O 132: -2.33 -1.92 1.48; Zn 66: -1.86 1.98 -2.06; O 79: 2.70 1.85 -1.56; O 136: 1.14 -1.53 -3.21; Ga 17: -0.98 -3.38 1.27; Ga 39: 3.64 -1.35 0.54; In 11: 0.40 0.40 -3.93; In 0: -1.90 -0.77 3.43", "nuclei": [{"nucleus": "¹⁷O of atom 90", "is": "the most changed O within 4 Å", "neighbours_(and_how_many_O_each_metal_has)": "Ga at 1.90 Å (5 O), Ga at 1.94 Å (4 O), Zn at 2.18 Å (4 O), In at 2.25 Å (5 O)", "from_the_defect_Å": 1.91, "in_the_perfect_film": "Ga at 1.91 Å (5 O), Zn at 1.94 Å (4 O), In at 2.02 Å (5 O)", "moved_from_there_Å": 1.0, "in_the_perfect_film_in_r²SCAN": {"C_Q_MHz": 5.13, "η": 0.36}, "C_Q_MHz": {"r²SCAN": 2.6, "LAK": 2.53, "HSE06": 2.68}, "η": {"r²SCAN": 0.54, "LAK": 0.58, "HSE06": 0.5}}, {"nucleus": "⁷¹Ga of atom 39", "is": "the most changed metal within 4 Å", "neighbours": "O at 1.79, 1.81, 1.87 and 2.11 Å; nearest metal Ga at 3.13 Å", "from_the_defect_Å": 3.92, "in_the_perfect_film": "O at 1.80, 1.82, 1.83 and 1.84 Å; nearest metal Ga at 3.04 Å", "moved_from_there_Å": 0.38, "in_the_perfect_film_in_r²SCAN": {"C_Q_MHz": 8.7, "η": 0.82}, "C_Q_MHz": {"r²SCAN": 25.0, "LAK": 25.1, "HSE06": 26.0}, "η": {"r²SCAN": 0.97, "LAK": 0.97, "HSE06": 0.97}}], "other_atoms_within_4_Å": {"columns": "the atom (and its neighbours), its distance from the defect in Å, C_Q in MHz in the perfect film in r²SCAN, the same here in r²SCAN, LAK and HSE06, and η here in r²SCAN", "rows": ["O 134 (Ga3Zn, was Ga2Zn) 1.85 4.38 -3.12 -3.04 -3.18 0.59", "Ga 19 (4 O) 1.90 26.4 26.0 26.2 27.1 0.38", "Ga 43 (4 O) 1.91 23.0 -26.3 -26.3 -27.5 0.43", "O 80 (InGaZn) 2.28 5.37 5.48 5.08 5.73 0.91", "Ga 40 (5 O) 2.44 19.5 20.5 20.5 21.1 0.33", "O 105 (Ga2Zn) 2.69 5.51 6.15 5.76 6.34 0.76", "Zn 52 (4 O) 2.74 23.3 -22.1 -22.5 -22.9 0.62", "O 102 (Ga3) 2.80 4.40 4.31 4.00 4.52 0.80", "Zn 58 (4 O) 3.05 15.2 -28.5 28.7 -30.0 0.98", "O 155 (Ga2Zn) 3.10 5.25 4.92 4.61 5.08 0.32", "O 129 (Ga3Zn) 3.16 -1.08 1.21 1.24 1.20 0.73", "O 78 (InGa2) 3.18 5.79 5.74 5.42 5.96 0.37", "O 86 (GaZn2) 3.19 4.57 4.35 3.99 4.56 0.75", "O 132 (In2Ga2) 3.36 2.61 2.40 2.26 2.51 0.28", "Zn 66 (4 O) 3.40 -15.5 -16.0 -16.2 -16.5 0.51", "O 79 (InGa2) 3.63 5.06 4.23 4.03 4.38 0.73", "O 136 (InZn3) 3.73 2.19 2.24 2.08 2.34 0.50", "Ga 17 (5 O) 3.74 -10.8 12.8 12.9 13.2 0.27", "In 11 (5 O) 3.97 -169 -136 -135 -144 0.81", "In 0 (5 O) 4.00 -322 -150 -148 -159 0.92"]}, "run_times": ["r²SCAN ground state, with core levels and field gradients, in VASP, 2 runs (167 to 168 atoms): 764 to 870 s each on 16 vCPUs (AMD EPYC).", "LAK ground state, with core levels and field gradients, in VASP (167 atoms): 656 s on 16 vCPUs (AMD EPYC).", "HSE06 ground state, with core levels and field gradients, in VASP (167 atoms): 2,669 s on 16 vCPUs (Intel Xeon)."]}